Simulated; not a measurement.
{"formula": "Cs2NaFeCl6", "space_group": "Fm-3m", "property": "the phonon spectrum, its stability, and the vibrational entropy and zero-point energy", "method": {"name": "harmonic phonons, starting from the crystal as relaxed in r²SCAN+U+rVV10 (U = 2.5 eV on Fe)", "program": "dft", "settings": {"functional": "PBEsol"}, "run_in": "PBEsol", "as_run": ["The crystal was first relaxed again in that method, from 27.04 to 26.94 Å³ per atom. Its largest moment there is 3.82 μB, where r²SCAN+U+rVV10 gave 4.09.", "The LO–TO splitting is from Born charges and ε∞ found by perturbation theory with PBEsol."], "by_quantity": ["standard entropy: PBEsol, harmonic, at 298 K, on the crystal relaxed again in that", "heat capacity: PBEsol, harmonic, at constant volume, at 298 K, on the crystal relaxed again in that", "highest phonon at Γ without LO–TO splitting: PBEsol, harmonic, on the crystal relaxed again in that"], "in_general": "Force constants come from frozen waves, after relaxing the crystal again if the functional is another, and the LO–TO splitting from Born charges. Anharmonicity is left out, so a structure that heat keeps stable can have imaginary modes. Soft modes depend strongly on the cell, and therefore on the functional. Nine in ten simple crystals' entropies lie within 6% of measured ones (76 tests; CRC Handbook; Robie and Hemingway, 1995). The DFT code gives the forces and Born charges. Our own scripts find the force constants and frequencies at the calculated wavevectors. phonopy interpolates between them, and the scripts sum over its modes."}, "structure": {"cell": {"a": 10.265}, "sites": [["Cs", "8c", 0.25, 0.25, 0.25], ["Na", "4a", 0, 0, 0], ["Fe", "4b", 0.5, 0.5, 0.5], ["Cl", "24e", 0.2664, 0, 0]], "relaxed_in": "r²SCAN+U+rVV10 (U = 2.5 eV on Fe)", "starting_structure": "a measured one from the Crystallography Open Database"}, "values": {"has_no_imaginary_phonon_by_PBEsol": true, "lowest_optical_phonon_at_Γ_(negative_if_imaginary)_by_PBEsol_in_cm⁻¹": 48, "highest_phonon_at_Γ_without_the_LO_shift_by_PBEsol_in_cm⁻¹": 285, "lowest_phonon_among_the_waves_that_double_the_cell_(negative_if_imaginary)_by_PBEsol_in_cm⁻¹": 40, "most_imaginary_phonon_(negative_or_0_if_there_is_none)_by_PBEsol_in_cm⁻¹": 0, "top_of_the_phonon_spectrum_by_PBEsol_in_cm⁻¹": 288, "mean_phonon_frequency_by_PBEsol_in_cm⁻¹": 125, "ratio_of_the_lowest_phonon_gap's_upper_edge_to_its_lower_(1_if_there_is_no_gap)_by_PBEsol": 1.13, "zero-point_energy_by_PBEsol_in_meV_per_atom": 23.3, "vibrational_entropy_at_298_K_by_PBEsol_in_J/(K·mol_of_atoms)": 42.6, "harmonic_heat_capacity_at_298_K_by_PBEsol_in_J/(K·mol_of_atoms)": 24.0}, "notes_on_the_results": {"notes": ["Harmonic phonons with PBEsol, by frozen waves at 4 distinct wavevectors, interpolated by phonopy from a superlattice that is at least 14 Å across. The crystal was first relaxed again in that method, from 27.04 to 26.94 Å³ per atom. Its largest moment there is 3.82 μB, where r²SCAN+U+rVV10 gave 4.09. With its moments it has less symmetry than is printed, which can split modes. The LO–TO splitting is from Born charges and ε∞ found by perturbation theory with PBEsol.", "Structure in PBEsol: {\"group\": \"Fm-3m\", \"cell\": {\"a\": 10.252}, \"sites\": [[\"Cs\", \"8c\", 0.25, 0.25, 0.25], [\"Na\", \"4a\", 0, 0, 0], [\"Fe\", \"4b\", 0.5, 0.5, 0.5], [\"Cl\", \"24e\", 0.2681, 0, 0]]} Neighbours: Cs has 12 Cl at 3.63 Å [CsCl₁₂ cuboctahedron]. Na has 6 Cl at 2.75 Å [NaCl₆ octahedron]. Fe has 6 Cl at 2.38 Å [FeCl₆ octahedron]. Cl has 1 Fe at 2.38 Å, 1 Na at 2.75 Å and 4 Cs at 3.63 Å.", "Stability: no mode is imaginary at the wavevectors that were calculated, and the interpolation finds none between them, though it can miss a weak instability to a uniform strain.", "At Γ the optical modes are at 48 (×2), 48, 49 (×2), 49, 63 (×2), 63, 99, 99 (×2), 124 (×2), 124, 152 (×2), 152, 168, 169, 188 (×2), 189, 243 (×2), 243 and 285 cm⁻¹. That is without the field of a longitudinal wave, with which the highest is 287 cm⁻¹. The whole spectrum's top is 288 cm⁻¹.", "On the zone's boundary, where a wave doubles the cell, the lowest mode at each point is 40 cm⁻¹ at L and 41 cm⁻¹ at X. The softest has 77% of its kinetic energy on Cs and 18% on Cl, and moves the atoms mostly across the wavevector. Cs moves furthest.", "Branches, with each element's share of their kinetic energy: 12 from 0 to 85 cm⁻¹ (49% Cs, 43% Cl); 3 from 96 to 106 cm⁻¹ (99% Cl); 11 from 124 to 216 cm⁻¹ (63% Cl, 25% Na, 11% Fe); 4 from 226 to 288 cm⁻¹ (73% Cl, 26% Fe). The widest gap between them spans 18 cm⁻¹. The lowest gap runs from 85 to 96 cm⁻¹, and the frequency of its upper edge is 1.13 times that of its lower edge.", "The mean frequency is 125 cm⁻¹. By element it is 49 for Cs, 153 for Na, 169 for Fe and 139 for Cl. At 298 K the root-mean-square displacement along one axis is 0.168 Å for Cs, 0.144 Å for Na, 0.122 Å for Fe and 0.165 Å for Cl.", "The zero-point energy is 23.3 meV per atom, and the vibrational free energy, with it, is −52 meV per atom at 298 K, −214 at 600 K and −490 at 1000 K. At 298 K the entropy is 42.6 and the heat capacity at constant volume 24.0 J/(K·mol of atoms), which is 96% of 3R. These leave out anharmonicity, thermal expansion and the spins' part.", "Dispersion: every mode's frequency in cm⁻¹ along three lines from Γ, in the reciprocal axes of the conventional cell, up to the wave that doubles the primitive cell. A point with * is interpolated. At ζ = 0 the modes have the field of a long wave along that line. The moments make some equivalent directions unlike. Each line is only one of those, and its indices don't say how it lies beside the spins' layers.", "Along (ζ, 0, 0), ζ = 0: 0 (×3), 48 (×2), 48, 49 (×2), 49, 63, 63, 68, 99, 99 (×2), 124, 124, 152 (×2), 152, 156, 168, 169, 188 (×2), 189, 243, 243, 285, 286; ζ = 1/2*: 27, 28, 46, 47, 48, 48, 50, 56, 56, 64, 64, 85, 101, 101, 102, 126, 127, 144, 149, 150, 154, 169, 170, 187, 188, 195, 242, 242, 271, 285; ζ = 1: 41, 41, 46, 46, 46, 51, 56, 57, 61, 68, 70, 72, 102, 102, 104, 129, 129, 136, 147 (×2), 156, 170, 186, 187, 189, 216, 242, 242, 248, 279.", "Along (ζ, ζ, 0), ζ = 0: as above; ζ = 1/2*: 36, 36, 45, 45, 49, 53, 59, 60, 61, 63, 72, 82, 99, 102, 106, 129, 140, 146, 150, 152, 152, 157, 169, 185, 187, 193, 227, 243, 277, 286; ζ = 1: 41 (×2), 46, 46 (×2), 51, 56 (×2), 61, 68, 70 (×2), 102 (×2), 104, 129 (×2), 137, 147 (×2), 157, 170, 186 (×2), 190, 216, 242 (×2), 248, 278.", "Along (ζ, ζ, ζ), ζ = 0: as above; ζ = 1/4*: 26 (×2), 42, 47, 47, 49, 53, 55, 55, 67, 67, 72, 98, 102, 103, 130, 130, 150, 151, 151, 158, 168, 169, 180, 187, 188, 236, 236, 286, 287; ζ = 1/2: 40, 40, 41, 41, 47, 55, 57, 63, 64, 68, 68, 83, 96, 106, 106, 143, 143, 149, 149, 151, 158, 158, 161, 170, 192, 193, 226, 227, 287 (×2)."]}, "run_times": {"this_calculation": ["PBEsol single point, 3 runs (20 atoms, spin-polarised): from 10 s (36 k-points) to 24 s (108 k-points) on 4 vCPUs (AMD EPYC), summing to 47 s.", "PBEsol single point, 31 runs (spin-polarised): from 9 s (20 atoms, 128 k-points) to 91 s (20 atoms, 108 k-points) on 16 vCPUs, summing to 17 min.", "PBEsol relaxation (20 atoms, 36 k-points, spin-polarised, 4 steps): 6 s on 16 vCPUs (AMD EPYC).", "PBEsol single point with band energies, 2 runs (20 atoms, 72 k-points, spin-polarised): 10 s (bands at 13 k-points) and 17 s (bands at 48 k-points) on 16 vCPUs (Intel Xeon).", "PBEsol DFPT permittivity and Born charges with their ground state (20 atoms, 72 k-points, 96-point k-mesh for the field's response in a reduced basis, spin-polarised): 4.9 min on 16 vCPUs (Intel Xeon).", "phonopy, phonon spectrum and thermal properties from given force constants (10 atoms): 3 s on 4 vCPUs (AMD EPYC).", "phonopy, phonon dispersion from given force constants (10 atoms): 2 s on 4 vCPUs (AMD EPYC).", "Together these used 6.1 vCPU-hours."]}}